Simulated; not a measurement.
{"fragment": "MoO2(acac)2", "formula": "MoC10H14O6", "abbreviations": {"acac": "acetylacetonate, C5H7O2"}, "face": "Mo(110)", "about": "Part of a network of reactions for the thermal atomic layer deposition of Mo on itself. The slab was cut from the crystal at rev-vdW-DF2's lattice (a = 3.149 Å), and is 6.7 Å thick, with its lowest 50% of atoms held. In rev-vdW-DF2's tests of this slab with Cl, CO and an adatom, a finer k-mesh than the energies' moved an energy of adsorption by up to 0.03 eV (1.5%), a wider cell (where the site was the same) by 0.02 eV (0.8%), and more held layers by 0.02 eV (0.9%), where the percentages are of those energies' mean size. ", "method": "Plane-wave PAW DFT. rev-vdW-DF2 made the structures and vibrations, from starts that learned potentials proposed, and r²SCAN+rVV10, optB88-vdW and RPBE are single points on those structures. optB88-vdW is close kin to rev-vdW-DF2, so their agreement shows little, and RPBE has no dispersion, so it binds large fragments too weakly. A star marks what is adsorbed. Each fragment is alone in its cell on a clean face, where a film that grows is crowded and rough. Energies are electronic, with no zero-point energy unless they say so. The slab is Mo100, with its lowest 50 atoms held, in a cell of 1.75 nm² by 27.5 Å, with a dipole correction. Its k-mesh is 2×2 shifted for structures and 3×3 for energies, which are extrapolated from a Gaussian smearing of 0.2 eV. Each energy had a search for lower electronic states. rev-vdW-DF2's also tested for a magnet, and the other methods have spin only where it found one. Free molecules and solids were relaxed in rev-vdW-DF2 too, in cells and meshes of their own, and each method has one cutoff for them and the slab. Atoms count as bonded within 1.22 times the sum of their covalent radii plus 0.1 Å, and hollows of different stacking aren't told apart. Wavenumbers are with the slab held still, so by the reduced mass the stretch of a bond to one of its atoms is too low, by up to about half where that atom is much the lighter.", "search": "The learned potential PET-MAD relaxed 112 starts, which were made by bringing the free molecule down onto the face, and as that could put its centre on the slab, 72 more that were docked. It then tried 96 changes to the lowest. Another learned potential relaxed 144 more starts. DFT relaxed 4 of the proposed structures.", "known_errors": ["Against 9 binding energies of H, O and small molecules on Ru, Rh and Ir, derived from measurements, the mean absolute error was 0.33 eV (29% of the mean size) in rev-vdW-DF2, 0.49 (43%) in r²SCAN+rVV10, 0.33 (29%) in optB88-vdW and 0.29 (25%) in RPBE. In rev-vdW-DF2, all of them were too strong. RPBE's error is mostly that of NH₃ and two alkanes, which it binds too weakly or not at all. In rev-vdW-DF2, 7 differences between them of over 0.2 eV (0.61 on average) were 25% off, and 100% had the right sign. So rev-vdW-DF2 missed our pass mark (0.2 eV and 25%, with differences under 50% off and 85% right in sign). Trends between faces are barely tested. No measured case had a halogen, a precursor or a large ligand, or was on Mo or a compound.", "In all 26 whole reactions that were checked against tabulated enthalpies (of metal halides, carbonyls and RuO₄), all four methods put the way from the gaseous precursor to the film too far uphill, by a mean 1.6 to 1.9 eV a molecule (47% to 57% of the mean size). Their spread doesn't show this error, and how it's shared among the steps is unknown.", "A random 75 early fragments were searched again, about three times as hard and from another seed. In rev-vdW-DF2 that found a state over 0.1 eV lower (3% of a mean formation energy) in 6 of them, by at most 0.8 eV. The larger ones among them had had about 50 to 65 starts on PET-MAD, where later ones have 112."], "adsorption_energy_eV": {"reaction": "MoO2(acac)2(g) → MoO2(acac)2*", "rev-vdW-DF2": -6.0, "r²SCAN+rVV10": -6.67, "optB88-vdW": -5.95, "RPBE": -2.74, "range": "3.93 eV, 74% of their mean size (0.72 eV without RPBE)", "signs": "agree"}, "formation_energy_eV": {"reaction": "Mo(solid) + 10 CH4(g) + 6 H2O(g) → MoO2(acac)2* + 19 H2(g)", "rev-vdW-DF2": 4.27, "r²SCAN+rVV10": 5.11, "optB88-vdW": 3.68, "RPBE": 9.52, "range": "5.84 eV, 103% of their mean size (1.43 eV without RPBE)", "signs": "agree"}, "desorption": {"about": "Whole, by detailed balance with an ideal gas, assuming that every collision sticks with no barrier, on 15 sites a nm². It may react sooner. The adsorbate's atoms vibrate harmonically on a rigid slab, with imaginary modes and those under 50 cm⁻¹ raised to that, which understates the entropy of what is loosely bound.", "°C": [200, 300, 400], "rev-vdW-DF2_zero_point_change_on_adsorbing_eV": -0.06, "free_energy_of_adsorption_at_10_Pa_eV": {"rev-vdW-DF2": [-4.35, -3.99, -3.64], "r²SCAN+rVV10": [-5.02, -4.66, -4.31], "optB88-vdW": [-4.3, -3.94, -3.59], "RPBE": [-1.09, -0.74, -0.38]}, "log10_rate_constant_per_s": {"rev-vdW-DF2": [-42.7, -31.5, -23.7], "r²SCAN+rVV10": [-49.8, -37.4, -28.7], "optB88-vdW": [-42.2, -31.1, -23.3], "RPBE": [-8.0, -2.9, 0.7], "range": [41.8, 34.5, 29.4], "range_without_RPBE": [7.6, 6.3, 5.4]}}, "in_rev-vdW-DF2": {"bonded": "Mo to 4 Mo; C to 1 Mo (×2); C to 3 Mo; H to 1 Mo; O to 1 Mo; O to 3 Mo (×2)", "bonds_to_the_slab_Å": {"Mo1–Mo(s)": [2.72, 2.77, 2.83, 3.28], "C8–Mo(s)": [2.31], "C10–Mo(s)": [2.49, 2.5, 2.62], "C11–Mo(s)": [2.6], "H13–Mo(s)": [2.05], "O15–Mo(s)": [2.03], "O30–Mo(s)": [2.03, 2.11, 2.15], "O31–Mo(s)": [2.05, 2.07, 2.14]}, "own_bonds_Å": {"C2–C6": 1.5, "Mo1–O7": 2.07, "C6–O7": 1.28, "C6–C8": 1.42, "C8–C10": 1.48, "C10–C11": 1.52, "C11–H13": 1.15, "Mo1–O15": 2.37, "C10–O15": 1.41, "C16–C20": 1.5, "Mo1–O21": 2.04, "C20–O21": 1.29, "C20–C22": 1.4, "C22–C24": 1.4, "C24–C25": 1.5, "Mo1–O29": 2.06, "C24–O29": 1.29, "Mo1–O30": 2.2, "Mo1–O31": 2.13}, "bader_charge_e": -2.44, "bader_charges_e": {"Mo1": 1.61, "C2": 0.01, "C6": 0.76, "O7": -1.13, "C8": -0.22, "C10": 0.23, "C11": -0.04, "O15": -1.03, "C16": 0.02, "C20": 0.73, "O21": -1.11, "C22": -0.04, "C24": 0.72, "C25": 0.02, "O29": -1.1, "O30": -1.11, "O31": -1.09}, "work_function_eV": {"clean": 4.84, "with_it": 3.9}, "d_band_centre_of_the_bonded_atoms_when_clean_eV": -0.2, "largest_move_of_a_slab_atom_Å": 0.21, "wavenumbers_cm-1": "41 45 55 67 81 85 107 110 117 122 133 140 164 171 182 191 210 238 252 258 259 269 297 304 353 359 375 397 417 418 443 446 474 499 509 512 531 537 587 595 638 643 664 714 780 799 898 925 935 937 993 1000 1001 1009 1012 1015 1030 1051 1138 1180 1189 1264 1291 1342 1344 1346 1355 1377 1394 1407 1409 1411 1414 1422 1431 1455 1497 1515 1516 2335 2921 2929 2939 2957 2994 2997 2999 2999 3029 3042 3050 3052 3110", "poses_and_their_eV_above_it_on_the_structures_mesh": [["Mo to 4 Mo; C to 1 Mo (×2); C to 3 Mo; H to 1 Mo; O to 1 Mo; O to 3 Mo (×2)", 0.0], ["Mo to 3 Mo; C to 1 Mo (×2); O to 2 Mo; O to 3 Mo (×2)", 0.26], ["Mo to 4 Mo; C to 1 Mo (×2); O to 3 Mo (×3); C to 2 Mo; O to 2 Mo", 0.49]], "structure_Å": "Mo1 0.00 0.00 2.18; C2 1.58 3.66 3.82; H3 1.55 3.50 4.90; H4 2.56 3.30 3.46; H5 1.50 4.74 3.60; C6 0.49 2.86 3.16; O7 0.54 1.60 3.38; C8 -0.51 3.52 2.41; H9 -0.57 4.60 2.63; C10 -1.80 2.89 2.04; C11 -3.02 3.54 2.68; H12 -2.74 4.30 3.42; H13 -3.76 4.11 2.00; H14 -3.65 2.76 3.13; O15 -1.84 1.49 2.13; C16 -2.64 -2.33 4.67; H17 -3.20 -1.51 5.14; H18 -2.50 -3.15 5.38; H19 -3.24 -2.69 3.82; C20 -1.33 -1.82 4.14; O21 -1.43 -0.74 3.44; C22 -0.13 -2.49 4.42; H23 -0.19 -3.37 5.05; C24 1.15 -2.08 4.01; C25 2.37 -2.84 4.45; H26 2.84 -3.29 3.56; H27 2.14 -3.62 5.18; H28 3.11 -2.14 4.87; O29 1.40 -1.07 3.24; O30 -0.10 -2.03 1.35; O31 1.84 0.59 1.31; Mo(s) 1.52 -1.22 0.21; Mo(s) 0.56 1.44 -0.06; Mo(s) -1.35 -1.17 -0.01; Mo(s) -2.18 1.34 0.13; Mo(s) -0.29 3.90 0.15; Mo(s) -3.02 3.89 0.10; Mo(s) -0.26 -3.73 0.11; Mo(s) 3.34 1.30 0.07"}, "doubts": ["Some of these results are doubtful; see the notes after them."], "notes_on_the_results": {"doubts": ["In DFT 1 of its 4 starts didn't stay whole, and the lowest of those became MoO(acac)2* + O*, so this minimum may be a high and short-lived one, whose energy is no guide to how strongly the face binds it."]}, "run_times": ["a search for a fragment's poses with the learned potential PET-MAD (131 atoms): 2,301 s on 16 vCPUs (AMD EPYC).", "relaxations with a learned potential, and not DFT (131 atoms): 60 s on one shared H100.", "rev-vdW-DF2 relaxation of a slab, 4 runs (100 to 131 atoms): 112 to 2,385 s each on 16 vCPUs (AMD EPYC, Intel Xeon).", "a run of the DFT code that needed more memory, 2 runs (131 atoms): 241 to 1,552 s each on 16 vCPUs (AMD EPYC).", "rev-vdW-DF2 relaxation of a slab (131 atoms): 1,009 s on 32 vCPUs (AMD EPYC).", "rev-vdW-DF2 single point on a slab, with a search for lower electronic states, 2 runs (100 atoms): 46 to 698 s each on 16 vCPUs (AMD EPYC).", "r²SCAN+rVV10 single point on a slab, with a search for lower electronic states, 2 runs (100 to 131 atoms): 325 to 342 s each on 16 vCPUs (AMD EPYC).", "optB88-vdW single point on a slab, with a search for lower electronic states, 2 runs (100 to 131 atoms): 82 to 414 s each on 16 vCPUs (AMD EPYC, Intel Xeon).", "RPBE single point on a slab, with a search for lower electronic states, 2 runs (100 to 131 atoms): 78 to 342 s each on 16 vCPUs (AMD EPYC, Intel Xeon).", "rev-vdW-DF2 single point on a slab, with a search for lower electronic states (131 atoms): 2,108 s on 32 vCPUs (Intel Xeon).", "rev-vdW-DF2 force constants of an adsorbate by finite differences in the DFT code, 6 runs (131 atoms): 1,205 to 6,950 s each on 16 vCPUs (AMD EPYC, Intel Xeon)."]}